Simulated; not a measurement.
{"formula": "NaTl2NpCl6", "space_group": "C2/m", "property": "Bader charges", "method": {"name": "r²SCAN+U (U = 1 eV on Np), with Bader's analysis of the density", "program": "our DFT code", "known_error": "In our tests on over 100 crystals, our DFT code's and VASP's mean charges of an element differed by 0.01 e in the median, and by about 0.3 e at most, in perchlorates, where our DFT code's match a calculation with all the electrons."}, "notes": ["A Bader charge is not an oxidation state: in a salt it's usually smaller, and in an alloy it also counts how the atoms share the space.", "Our own script averages the atoms' charges, and gives any maximum of the density on a bond between two like atoms of a non-metal or metalloid to those atoms.", "The values leave out spin–orbit coupling.", "The remaining notes are on the crystal's structure and ground state.", "The ground state's moments on neptunium are the spins alone, without the orbital moments that spin–orbit coupling brings. The real moments on neptunium, and their order, may be quite different, or they may vanish.", "With spin–orbit coupling a gap in r²SCAN+U is usually too narrow, so it needn't be nearer the real one than the gap without.", "r²SCAN+U can choose the wrong magnetic order, or give one to a crystal that really has none."], "caution": "The crystal's structure or ground state is in some doubt; see the notes after the results.", "structure": {"cell": {"a": 12.957, "b": 7.486, "c": 7.683, "beta": 125.15}, "sites": [["Na", "2a", 0, 0, 0], ["Tl", "4i", 0.2566, 0, 0.7821], ["Np", "2d", 0, 0.5, 0.5], ["Cl", "4i", 0.2507, 0, 0.3515], ["Cl", "8j", 0.0608, 0.2502, 0.808]], "relaxed_in": "r²SCAN+U (U = 1 eV on Np)", "starting_structure": "a calculated one from the Alexandria database"}, "values": {"mean_charges_e": {"Na": 0.89, "Tl": 0.79, "Np": 2.1, "Cl": -0.76}, "mean_basin_volumes_Å3": {"Na": 9.1, "Tl": 34.6, "Np": 20.8, "Cl": 34.2}}, "ground_state": {"method": "r²SCAN+U", "program": "our DFT code", "energy_above_hull_meV_per_atom": 38, "magnetic_order": "ferromagnetic", "kind_of_order_is_decided_in_this_method": false}, "notes_on_the_results": {"notes": ["The remaining notes are on the crystal's structure and ground state.", "The magnetic order is undecided, since the lowest states are too close to rank with confidence. The spins lie 7.5 Å or more apart and hardly couple, so they would be paramagnetic at all but the lowest temperatures."]}, "run_times": {"this_property": ["Our DFT code, r²SCAN+U single point with Bader charges (10 atoms, 128 k-points, spin-polarised): 23 s on 16 vCPUs (Intel Xeon)."]}}